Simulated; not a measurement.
{"formula": "Ti3NiAl3Si2", "space_group": "P-62m", "property": "electric field gradients and quadrupole couplings", "method": {"name": "r²SCAN", "program": "our DFT code", "known_error": "In our tests on 74 crystals, none a known magnet or with a U, 83 quadrupole couplings lay typically 10% from the measured ones, but small ones can be far off, and in four salts with nearly degenerate d orbitals Fe's Mössbauer splittings were mostly 1.6 to 3 times too large."}, "notes": ["The gradients are for atoms at rest. Vzz is the tensor's principal value of largest size. A coupling is the size of eQVzz/h, for the isotope's tabulated quadrupole moment Q (Stone, IAEA, INDC(NDS)-0833, 2021).", "The gradient at Ni is less sure than the known error says. In our repeats of gradients over 0.3 × 10²¹ V/m² that passed our other checks, our DFT code's and VASP's sizes differed by over a quarter at 17 of 48 sites of Ni and 12 of 44 of Ir, against 4% of all others.", "The gradients are those of the magnetic state, whose order, uneven filling of the orbitals or slight distortion can give a site a gradient or an asymmetry that the structure's symmetry forbids. Where it makes a site's atoms differ, the largest is given. An NQR line leaves out the hyperfine field of that order, which would split it."], "caution": "Some of these results are doubtful; see the notes after them.", "values": {"sites": {"Ti": {"Vzz_1e21_V_per_m2": 0.13, "asymmetry": 0.69, "isotope": "49Ti", "quadrupole_coupling_size_MHz": 0.792, "highest_NQR_line_MHz": 0.161}, "Ni": {"Vzz_1e21_V_per_m2": -1.7, "asymmetry": 0.0, "isotope": "61Ni", "quadrupole_coupling_size_MHz": 6.64, "highest_NQR_line_MHz": 3.32}, "Al": {"Vzz_1e21_V_per_m2": -1.03, "asymmetry": 0.2, "Vzz_axis": "along c", "isotope": "27Al", "quadrupole_coupling_size_MHz": 3.66, "highest_NQR_line_MHz": 1.09}, "Si": {"Vzz_1e21_V_per_m2": -1.39, "asymmetry": 0.0}}}, "structure": {"cell": {"a": 6.476, "c": 3.6}, "sites": [["Ti", "3f", 0.4048, 0, 0], ["Ni", "1a", 0, 0, 0], ["Al", "3g", 0.7549, 0, 0.5], ["Si", "2d", "1/3", "2/3", 0.5]], "relaxed_in": "r²SCAN", "starting_structure": "a calculated one from the Alexandria database"}, "ground_state": {"method": "r²SCAN", "program": "our DFT code", "energy_above_hull_meV_per_atom": 82, "magnetic_order": "ferromagnetic", "kind_of_order_is_decided_in_this_method": false}, "notes_on_the_results": {"notes": ["By Löwdin's projections, Al's p orbital along the axis of Vzz holds 0.93 electrons, and the two across it 0.77 each on average. These counts move charge from anions to cations, so they compare only between sites with like neighbours, and to about 0.03 electron. In our tests an imbalance of under 0.2 electron followed the gradient poorly.", "At Ti, Ni and Si, a coarser mesh of k-points may change the gradient by up to a quarter, or by 0.04 × 10²¹ V/m² where it is small.", "The remaining notes are on the crystal's structure and ground state.", "The magnetic order is undecided, since the lowest states are too close to rank with confidence. DFT often gives a metal weak moments that the real one lacks, so this one's may not be real."]}, "run_times": {"this_property": ["Our DFT code, r²SCAN single point with electric field gradients, 2 runs (9 atoms, spin-polarised): 51 s (3,887 k-points) and 71 s (1,800 k-points) on 16 vCPUs.", "Our DFT code, r²SCAN single point (9 atoms, 896 k-points, spin-polarised): 2.1 min on 4 vCPUs (Intel Xeon).", "Together these used 41 vCPU-minutes."]}}